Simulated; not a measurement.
{"formula": "Nb4InGaB2", "space_group": "P-6m2", "property": "Bader charges", "method": {"name": "r²SCAN, with Bader's analysis of the density", "program": "our DFT code", "known_error": "In our tests on over 100 crystals, our DFT code's and VASP's mean charges of an element differed by 0.01 e in the median, and by about 0.3 e at most, in perchlorates, where our DFT code's match a calculation with all the electrons."}, "notes": ["Sites are numbered by element in the order of the structure's list, and are given only where an element's atoms differ by 0.05 e or more.", "A Bader charge is not an oxidation state: in a salt it's usually smaller, and in an alloy it also counts how the atoms share the space.", "Our own script averages the atoms' charges, and gives any maximum of the density on a bond between two like atoms of a non-metal or metalloid to those atoms.", "Electrons between the atoms, as in an electride, count as an atom's unless the density has a maximum there."], "values": {"mean_charges_e": {"Nb": 1.13, "In": -0.55, "Ga": -0.69, "B": -1.65}, "charges_of_unlike_sites_e": {"Nb1": 1.17, "Nb2": 1.1}, "mean_basin_volumes_Å3": {"Nb": 14.6, "In": 23.6, "Ga": 20.1, "B": 12.1}}, "structure": {"cell": {"a": 3.221, "c": 14.09}, "sites": [["Nb", "2g", 0, 0, 0.3482], ["Nb", "2h", "1/3", "2/3", 0.1709], ["In", "1a", 0, 0, 0], ["Ga", "1d", "1/3", "2/3", 0.5], ["B", "2i", "2/3", "1/3", 0.2592]], "relaxed_in": "r²SCAN", "starting_structure": "a calculated one from the Open Quantum Materials Database"}, "ground_state": {"method": "r²SCAN", "program": "our DFT code", "energy_above_hull_meV_per_atom": 89, "magnetic_order": "none"}, "run_times": {"this_property": ["Our DFT code, r²SCAN single point with Bader charges (8 atoms, 900 k-points): 30 s on 4 vCPUs (AMD EPYC)."]}}